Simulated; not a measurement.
{"formula": "MgSeO4", "space_group": "Pnma", "property": "point defect", "of": {"defect": "S on O's site", "site": ["O", "4c", 0.1219, 0.25, 0.7941]}, "method": {"name": "DD-RSH-CAM supercell at one k-point, with the atoms held where r²SCAN left them after a search in PBEsol, and corrected for its size", "program": "VASP 6.6.1, with our DFT code for the band gap and the permittivities, and pydefect 0.10.1 for the correction"}, "notes": ["An electron that might trap itself beside it wasn't sought. Only the nearest neighbours are listed, so longer bonds may be left out.", "In our tests on nine oxides of Zn, Cd or main-group metals, DD-RSH-CAM's gap was always wider than the measured one, by 0.7 eV on average. So this gap may be too wide, and levels may lie nearer one edge or both than is given.", "The remaining notes are on the crystal's structure and ground state.", "The gap in r²SCAN is typically 20 to 30% too narrow, by our tests."], "caution": "Some of these results are doubtful; see the notes after them.", "structure": {"cell": {"a": 9.035, "b": 6.712, "c": 4.918}, "sites": [["Mg", "4a", 0, 0, 0], ["Se", "4c", 0.1808, 0.25, 0.4756], ["O", "4c", 0.1219, 0.25, 0.7941], ["O", "4c", 0.3644, 0.25, 0.4444], ["O", "8d", 0.1247, 0.0467, 0.3281]], "relaxed_in": "r²SCAN", "starting_structure": "a calculated one from the Materials Project"}, "values": {"host_band_gap_eV": 8.44, "stable_charges": null, "transition_levels": [{"charges": "+2/0", "above_valence_band_eV": 3.32, "below_conduction_band_eV": 5.12}, {"charges": "0/-2", "above_valence_band_eV": null, "below_conduction_band_eV": null}]}, "ground_state": {"method": "r²SCAN", "program": "our DFT code", "energy_above_hull_meV_per_atom": 0, "magnetic_order": "none"}, "notes_on_the_results": {"notes": ["Charges from +4 to −2 were calculated, in a supercell of 96 atoms whose images lie 11.3 Å apart. There, at one mean-value k-point, away from Γ, VASP relaxed 26 defect structures with PBEsol, and then, with r²SCAN, the best at each charge that the defect held. A relaxation stops, often at its first step in the second functional, once it is predicted to gain under 4 meV more in the first or 8 meV in the second, and that gain is counted. One that runs out of steps may have up to 50 meV left. The size correction (after Kumagai and Oba) uses a static permittivity of 7.2 to 8.5 by axis. Of three sites it is on the one that is lowest at a charge of 0, by 0.28 and 0.43 eV in PBEsol. Its other charges were started only there, and on another site its levels may differ.", "VASP then ran DD-RSH-CAM on six of the defect's structures and on the perfect cell, with the atoms held. Those are the states that were stable in r²SCAN or might become so, and the hybrid hasn't tested any other charge. The valence-band top is the perfect cell's highest level, moved by r²SCAN's step from its k-point to the true top, and the gap of 8.4 eV is DD-RSH-CAM's by our DFT code. DD-RSH-CAM's share of exact exchange falls from 100% at short range to 36% at long range, which is the inverse of the crystal's electronic permittivity, and is half way between at 0.3 Å.", "The study in r²SCAN has these doubts. At a charge of −2, but for the move of the conduction-band bottom to HSE06's, electrons are bound hardly more deeply than in the perfect crystal, if at all, and may lie on the host. So that charge isn't counted. By this method a hole also traps itself in the perfect crystal, by 0.91 eV, so no more than the rest of its depth binds it to the defect. Whether a charge more negative than 0 is stable isn't known, since that turns on an energy that this method can't give. The hybrid ran only on its structures, so a level beside a charge of −2 isn't settled here either.", "As the Fermi level rises through the gap, the defect's charge seems to go from +2 to 0, then −2. (+2/0) lies 3.32 eV above the valence-band top and 5.12 eV below the conduction-band bottom. It takes more than one electron at once, but there the charge +1 lies 0.06 eV higher, so near that a negative U isn't shown. (0/−2) isn't settled, and came out 6.89 eV above the valence-band top and 1.55 eV below the conduction-band bottom. It takes more than one electron at once (negative U), and there the charge −1 lies 0.99 eV higher.", "Counting from the valence-band top, the study from r²SCAN's energies, in HSE06's gap of 5.6 eV, has (+2/+1) unsettled at 1.60 eV; (+1/0) at 2.05 eV; (0/−2) at 4.59 eV. That puts (+1/0) 3.58 eV and (0/−2) 1.03 eV below HSE06's conduction-band bottom. That study's energy at a charge of +1 isn't plain r²SCAN's, whose self-interaction tends to spread a carrier. The trapped hole's energy is taken from its orbital, as calculated in the same structure without that carrier. Not all of that study's levels are settled.", "At a charge of 0, it has 1 Se at 2.07 Å and 2 Mg at 2.54 Å, where O had 1 Se at 1.65 Å and 2 Mg at 2.25 Å, and lies 0.5 Å off the site. At a charge of −2, it has 1 Se at 2.08 Å, 1 O at 2.40 Å and 2 Mg at 2.52 Å, where O had 1 Se at 1.65 Å and 2 Mg at 2.25 Å, and lies 0.3 Å off the site, and one O atom has moved 1.5 Å off its site. At a charge of +2, it has 1 O at 1.65 Å, where O had 1 Se at 1.65 Å (of which 1 Se is now 2.26 Å away), and lies 1.3 Å off the site.", "At a charge of −2, DD-RSH-CAM leaves a force of 3.4 eV/Å, net of any in the perfect cell, on an atom, so that state might gain up to some tenths of an eV by relaxing. With self-interaction taken out, the study in r²SCAN traps a hole 2.05 eV from the valence-band top, at a charge of +1. Methods can differ by half an eV or more on such a carrier, even on one structure.", "Another form of this crystal is 2 meV per atom lower, so this one may be unstable to a distortion that this supercell can't hold."], "on_the_method": {"known_error": "This sort of defect wasn't checked systematically, but donors' levels deeper than 0.1 eV were 0.4 eV from measured ones on average, and anion vacancies' 0.2 eV."}}, "run_times": {"this_property": ["Our DFT code, r²SCAN DFPT permittivity and Born charges with their ground state (24 atoms, 36 k-points, further k-points of its own for the field's response): 18 s on 16 vCPUs (AMD EPYC).", "Our DFT code, RPA@r²SCAN dielectric matrix at one q-point with its ground state (24 atoms, 2 k-points, 1,244 empty bands, 150 eV screening cutoff): 23 s on 16 vCPUs (AMD EPYC).", "Our DFT code, DD-RSH-CAM single point (24 atoms, 16 k-points): 37 s on 16 vCPUs (AMD EPYC).", "Our DFT code, DD-RSH-CAM's screened stand-in single point with band energies (24 atoms, 16 k-points, bands at 2 k-points): 51 s on 16 vCPUs (AMD EPYC).", "Our DFT code, r²SCAN single point (24 atoms, 36 k-points): 13 s on 4 vCPUs (AMD EPYC).", "Our DFT code, HSE06 single point with band energies (24 atoms, 16 k-points, bands at 2 k-points): 80 s on 16 vCPUs (AMD EPYC).", "Our DFT code, r²SCAN single point with band energies (24 atoms, 90 k-points, bands at 4 k-points): 21 s on 4 vCPUs (AMD EPYC).", "Our DFT code, r²SCAN DFPT Γ-point phonons, permittivity and Born charges with their ground state (24 atoms, 36 k-points, further k-points of its own for the field's response): 57 s on 16 vCPUs (AMD EPYC).", "pydefect, finite-size charge corrections, 37 runs: 2 to 4 s each on 4 vCPUs, summing to 1.9 min.", "Its runs, timed or not, include those on the perfect crystal, and the semilocal search for the defect's structures."]}}